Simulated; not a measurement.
{"formula": "BaMgIn2Al", "space_group": "I-4m2", "property": "Bader charges", "method": {"name": "r²SCAN, with Bader's analysis of the density", "program": "our DFT code", "known_error": "In our tests on over 100 crystals, our DFT code's and VASP's mean charges of an element differed by 0.01 e in the median, and by about 0.3 e at most, in perchlorates, where our DFT code's match a calculation with all the electrons."}, "notes": ["A Bader charge is not an oxidation state: in a salt it's usually smaller, and in an alloy it also counts how the atoms share the space.", "Our own script averages the atoms' charges, and gives any maximum of the density on a bond between two like atoms of a non-metal or metalloid to those atoms.", "Electrons between the atoms, as in an electride, count as an atom's unless the density has a maximum there."], "structure": {"cell": {"a": 4.741, "c": 12.422}, "sites": [["Ba", "2a", 0, 0, 0], ["Mg", "2c", 0, 0.5, 0.25], ["In", "4e", 0, 0, 0.3827], ["Al", "2d", 0, 0.5, 0.75]], "relaxed_in": "r²SCAN", "starting_structure": "a calculated one from the Alexandria database"}, "values": {"mean_charges_e": {"Ba": 1.21, "Mg": 1.39, "In": -1.37, "Al": 0.14}, "mean_basin_volumes_Å3": {"Ba": 29.1, "Mg": 8.9, "In": 38.8, "Al": 23.9}}, "ground_state": {"method": "r²SCAN", "program": "our DFT code", "energy_above_hull_meV_per_atom": 17, "magnetic_order": "none"}, "run_times": {"this_property": ["Our DFT code, r²SCAN single point with Bader charges (5 atoms, 800 k-points): 18 s on 4 vCPUs (AMD EPYC)."]}}